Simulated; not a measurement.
{"formula": "TiAl", "space_group": "P4/mmm", "property": "electron–phonon coupling and superconductivity", "method": {"name": "An attempt at harmonic phonons and their coupling to the electrons by linear response in r²SCAN, without spin–orbit coupling, and then at the isotropic Eliashberg equations, with an assumed μ* of 0.13, the conventional value (arXiv:cond-mat/9604124), which we take at the phonons' root mean square energy", "program": "dft", "known_error": "In our tests on 39 superconductors it gave 0.3 to 5.5 times the measured transition temperature, and typically 1.3 times, on 20 its λ was typically 1.5 times the value inferred from experiment, and a few metals that hardly superconduct, or don't, got transitions of up to 12 K."}, "notes": ["Spin fluctuations are left out, and if they are strong here they would lower the transition, or remove it."], "caution": "Some of these results are doubtful; see the notes after them.", "values": {"electron_phonon_coupling_lambda": null, "superconducting_temperature_K": null}, "structure": {"cell": {"a": 2.81, "c": 4.075}, "sites": [["Ti", "1a", 0, 0, 0], ["Al", "1d", 0.5, 0.5, 0.5]], "relaxed_in": "r²SCAN", "starting_structure": "a calculated one from the Materials Project"}, "measured": ["The measured resistivity is 31 μΩ cm, at room temperature, by electrical resistivity measurements (Veeraraghavan et al., Acta Materialia, 1998).", "A measured resistivity includes scattering by defects, and in a magnet by spins."], "ground_state": {"method": "r²SCAN", "program": "dft", "energy_above_hull_meV_per_atom": 0, "magnetic_order": "antiferromagnetic", "kind_of_order_is_decided_in_this_method": false}, "notes_on_the_results": {"notes": ["No value is given. The ground state has moments, which a run in PBEsol didn't keep, and this calculation is of the crystal without them.", "The run's numbers follow all the same. They may be far off.", "The DFT code relaxed the crystal again in r²SCAN, where its volume is 0.2% smaller. Linear response gave its harmonic phonons and their coupling to the electrons, on a mesh that stands for a supercell 12 Å wide. The electrons' smearing of 0.4 eV, with which the phonons were calculated, can hide a weak charge-density wave.", "Coupling: λ = 0.38, with 0.77 states per eV per atom at r²SCAN's Fermi level. The phonons that couple have a logarithmic mean of 22.9 meV and a root mean square of 26.3 meV, so λ⟨ω²⟩ = 263 meV². That product goes inversely as the mass of the atoms that move, so it compares the strength of scattering only between crystals of like masses. The highest phonon is 42.0 meV.", "Phonons under 22.6 meV give half of λ. By wavevector, the 34% of the zone that couples most strongly gives half. The three lowest of the 6 branches give 75%. By the atoms that move, Ti gives 0.26 and Al gives 0.12.", "Transition: the isotropic Eliashberg equations give 0.28 K with an assumed repulsion of μ* = 0.13 at the phonons' root mean square energy, 0.74 K with 0.10 and none down to 0.1 K with 0.16. McMillan's formula gives 0.32 K, and Allen and Dynes's 0.32 K.", "The anisotropic equations, which let the gap vary over the Fermi surface as it can in a clean crystal, and follow the density of states away from the Fermi level, give 0.94 K. At a quarter of that temperature, the middle 90% of the states at the Fermi level have gaps of 0.032 to 0.204 meV, a spread of 188% of their mean. With a transition under 1 K, that spread is unsure, and isn't among the values.", "The coupling makes the electrons 1 + λ = 1.38 times as heavy, and with that their heat capacity over the temperature is γ = 5.02 mJ/(mol K²) per formula unit. The bands alone give a plasma energy of E = 5.0 eV and a Fermi speed of v = 0.45 × 10⁶ m/s, in the mean over directions. Without defects, the London penetration depth is then ħc√(1 + λ)/E = 46 nm. Mitrović's fit gives a superconducting gap of Δ = 0.0426 meV for the isotropic transition, and so a coherence length of ħv/(πΔ(1 + λ)) = 1590 nm.", "With an eighth of the points on the mesh for the Fermi surface, λ comes out 3% lower, and the transition within 0.1 K. The full mesh's density of states is within 3% of the converged one. The phonons' own mesh wasn't refined. The phonons were calculated directly at none of the wavevectors that would double the primitive cell, so an instability there could be missed.", "The remaining notes are on the crystal's structure and ground state.", "The magnetic order is undecided, since the lowest states are too close to rank with confidence. Only some starts reach its moments, and DFT often gives such a metal moments that the real one lacks, so this one's may not be real."]}, "run_times": {"this_property": ["r²SCAN single point (2 atoms, 256 k-points): 1 s on 4 vCPUs (Intel Xeon).", "r²SCAN relaxation, 2 runs (2 atoms): 11 s (2,700 k-points, 4 steps) and 12 s (6,358 k-points, 2 steps) on 4 vCPUs (Intel Xeon).", "r²SCAN DFPT electron–phonon coupling with its ground state, Boltzmann resistivity and Eliashberg equations (2 atoms, 2,025 k-points, 75-point q-mesh, 38,400-point fine k- and q-mesh): 26 min on 16 vCPUs (Intel Xeon).", "Together these used 7.0 vCPU-hours."]}}